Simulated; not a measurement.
{"formula": "K3As", "space_group": "P6_3/mmc", "property": "Seebeck coefficient against doping and temperature", "of": {"carriers": "holes"}, "method": {"name": "Boltzmann equation at a constant relaxation time, on r²SCAN's bands with spin–orbit coupling and without rVV10", "program": "The DFT code and BoltzTraP2 26.3.1", "known_error": "In our tests on 18 doped crystals with gaps under 1 eV in r²SCAN, it missed 76 measured coefficients by 24 μV/K in the median, and nine in ten by under 100. Our checks add no k-points between the lines that a note describes, so a value can occasionally be off by several times what they show, above all where many bands cross near an edge, as in a supercell."}, "notes": ["The undoped values hang on the gap, and the coefficient above all on the assumption that electrons and holes have the same relaxation time. At 300 K they hold only for a perfect crystal, since a real one's defects can outnumber so few carriers.", "Each mass is that of one parabolic band with as many holes and the same conductivity or Seebeck coefficient. Those are of the holes alone, and count the undoped crystal's own among them.", "The values without an axis are for grains of all orientations side by side.", "While one sign of carrier conducts, the coefficient depends on how the relaxation time changes with energy, and not on its length. The second set of values has scattering in proportion to the density of states, which in doped crystals missed measurements by more, nearly always falling short, and sometimes had the wrong sign.", "Doping only moves the Fermi level in the static crystal's bands, which is crude at 10²¹ per cm³. Phonon drag and polarons are left out, and whether the crystal can be so doped or so heated isn't calculated."], "caution": "Some of these results are doubtful; see the notes after them.", "structure": {"cell": {"a": 5.748, "c": 10.164}, "sites": [["K", "2b", 0, 0, 0.25], ["K", "4f", "1/3", "2/3", 0.5816], ["As", "2c", "1/3", "2/3", 0.25]], "relaxed_in": "r²SCAN+rVV10", "starting_structure": "a measured one from the Crystallography Open Database"}, "values": {"net_doping_per_cm3": [1e+18, 1e+19, 1e+20, 1e+21], "seebeck_coefficient_microvolt_per_K": {"300 K": [812, 614, 416, 219], "600 K": [-330, 424, 452, 255], "900 K": [-236, -228, 296, 276]}, "seebeck_coefficient_with_scattering_by_density_of_states_microvolt_per_K": {"300 K": [689, 606, 410, 224], "600 K": [-374, -529, -139, 281], "900 K": [-198, -240, -386, -45]}, "seebeck_coefficient_by_axis_microvolt_per_K": {"a": {"300 K": [805, 607, 409, 212], "600 K": [-330, 424, 450, 253], "900 K": [-237, -229, 296, 278]}, "c": {"300 K": [823, 625, 427, 229], "600 K": [-330, 425, 456, 258], "900 K": [-235, -227, 295, 274]}}, "conductivity_over_relaxation_time_1e18_per_ohm_m_s": {"300 K": [0.0052, 0.052, 0.52, 4.9], "600 K": [0.064, 0.046, 0.38, 3.6], "900 K": [0.84, 0.53, 0.38, 3.0]}, "conductivity_over_relaxation_time_by_axis_1e18_per_ohm_m_s": {"a": {"300 K": [0.0049, 0.049, 0.48, 4.5], "600 K": [0.057, 0.042, 0.34, 3.2], "900 K": [0.76, 0.48, 0.35, 2.7]}, "c": {"300 K": [0.0059, 0.059, 0.58, 5.6], "600 K": [0.077, 0.055, 0.45, 4.4], "900 K": [1.0, 0.63, 0.46, 3.6]}}, "undoped_seebeck_coefficient_microvolt_per_K": {"300 K": -751, "600 K": -350, "900 K": -234}, "undoped_seebeck_coefficient_with_scattering_by_density_of_states_microvolt_per_K": {"300 K": -768, "600 K": -323, "900 K": -193}, "undoped_seebeck_coefficient_by_axis_microvolt_per_K": {"a": {"300 K": -749, "600 K": -351, "900 K": -235}, "c": {"300 K": -756, "600 K": -350, "900 K": -233}}, "undoped_conductivity_over_relaxation_time_1e18_per_ohm_m_s": {"300 K": 0.00025, "600 K": 0.11, "900 K": 0.89}, "undoped_conductivity_over_relaxation_time_by_axis_1e18_per_ohm_m_s": {"a": {"300 K": 0.00022, "600 K": 0.098, "900 K": 0.8}, "c": {"300 K": 0.0003, "600 K": 0.13, "900 K": 1.1}}, "undoped_carriers_of_each_sign_per_cm3": {"300 K": 1500000000000000.0, "600 K": 7.6e+17, "900 K": 7e+18}, "fermi_level_below_the_valence_band_top_eV": {"300 K": [-0.19, -0.13, -0.07, -0.01], "600 K": [-0.41, -0.31, -0.19, -0.07], "900 K": [-0.52, -0.47, -0.32, -0.13]}, "conductivity_mass_in_electron_masses": {"300 K": [5.4, 5.4, 5.4, 5.8], "600 K": [7.5, 7.5, 7.5, 7.8], "900 K": [9.1, 9.1, 9.1, 9.4]}, "seebeck_mass_in_electron_masses": {"300 K": [12, 12, 12, 11], "600 K": [8.0, 8.0, 8.0, 7.6], "900 K": [6.4, 6.4, 6.4, 6.2]}, "highest_power_factor_over_relaxation_time_1e10_W_per_m_K2_s": {"300 K": 23, "600 K": 23, "900 K": 23}, "doping_at_that_power_factor_per_cm3": {"300 K": 1e+21, "600 K": 1e+21, "900 K": 1e+21}, "seebeck_coefficient_at_that_power_factor_microvolt_per_K": {"300 K": 219, "600 K": 255, "900 K": 276}, "gap_of_these_bands_eV": 0.54}, "ground_state": {"method": "r²SCAN+rVV10", "program": "dft", "energy_above_hull_meV_per_atom": 0, "magnetic_order": "none"}, "notes_on_the_results": {"notes": ["The undoped crystal's own electrons and holes change the coefficient by 10 μV/K or more up to 10¹⁹ per cm³ at 600 K and up to 10²⁰ at 900 K, and the second set's often at heavier doping and lower temperature too. Those values, of which some even have their sign reversed, hang on the gap, and on giving electrons and holes the same relaxation time. r²SCAN usually makes a gap too narrow. HSE06 gives these bands a gap of 0.71 eV.", "The holes are so heavy that they may hop rather than move in bands, which the calculation assumes.", "The bands have a gap of 0.54 eV, against a gap of 0.55 eV without spin–orbit coupling.", "Within 0.3 eV of their top, the valence bands have maxima at M (one valley), at L (3 valleys, 0.02 eV lower), at Γ (one valley, 0.04 eV lower), at Γ (one valley, shared by 2 bands, 0.16 eV lower) and further off at other points. Valleys with a barrier of under 15 meV between them count as one. Where two bands cross, the interpolation can make the crossing look like a valley.", "The sums count the calculated bands' states within 1.2 eV of the band edges, with BoltzTraP2's limit on the Fermi function's argument (fd._FD_XMAX) set to 60. For the second set, our script finds the mean squared velocity at each energy in bins of 0.005 meV, on up to eight randomly shifted k-meshes.", "BoltzTraP2 interpolated the bands from 225 k-points that symmetry leaves distinct, and misses further points near the edges by about 1 meV. The crystal's lattice planes lie up to 10.2 Å apart, so each k-point near a band edge was put on a line of 16 across the zone, at right angles to those planes. As a check, the sums were repeated with lines of half as many, and with a Fourier series that is smoother from one line to the next, each time with other random shifts. That changes the given tables of Seebeck coefficients and conductivities by 2% or less, with a coefficient's size taken as at least 86 μV/K and at most 500.", "The highest power factor is sought among the dopings of 10¹⁷ to 10²¹ per cm³ that give the coefficient the carriers' own sign, and leave the Fermi level within 0.5 eV of the gap. At 300, 600 and 900 K it is still rising at one of those limits.", "The remaining notes are on the crystal's structure and ground state.", "At its size, the gap in r²SCAN+rVV10 is typically 20 to 40% too narrow, by our tests, and can be under half the real one."]}, "run_times": {"this_property": ["r²SCAN single point, 2 runs (8 atoms): 6 s (48 k-points) and 10 s (196 k-points) on 4 vCPUs (AMD EPYC).", "r²SCAN single point with band energies, 2 runs (8 atoms, 108 k-points): 6 s (bands at 12 k-points) and 15 s (bands at 65 k-points) on 4 vCPUs (AMD EPYC).", "r²SCAN+SOC single point with band energies, 3 runs (8 atoms, 75 k-points): from 7 s (bands at 13 k-points) to 23 s (bands at 89 k-points) on 16 vCPUs (Intel Xeon), summing to 50 s.", "r²SCAN+SOC single point with band energies (8 atoms, 75 k-points, bands at 145 k-points): 4.0 min on 4 vCPUs (Intel Xeon).", "BoltzTraP2, band interpolation and Boltzmann transport, 3 runs (8 atoms, 7 bands): from 6 s (149 irreducible k-points) to 7 s (225 irreducible k-points) on 4 vCPUs (AMD EPYC), summing to 19 s.", "BoltzTraP2, band interpolation and search for valleys (8 atoms, 7 bands, 86 irreducible k-points): 2 s on 4 vCPUs (Intel Xeon).", "Together these used 33 vCPU-minutes."]}}